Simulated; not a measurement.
{"formula": "Rb3InV2O8", "space_group": "P-3m1", "property": "electric field gradients and quadrupole couplings", "method": {"name": "r²SCAN", "program": "dft", "known_error": "In our tests on 74 crystals, 83 quadrupole couplings of various elements lay typically 10% from the measured ones, and within 25% four times in five, though small ones can be far off."}, "notes": ["The gradients are for atoms at rest. Vzz is the tensor's principal value of largest size. A coupling is the size of eQVzz/h, for the isotope's tabulated quadrupole moment Q (Stone, IAEA, INDC(NDS)-0833, 2021). A site's number counts its element's sites in the structure's order.", "Spin–orbit coupling is left out, which can move the gradients at and beside In. In our tests it moved some heavy elements' by next to nothing, and Bi's in Bi₂Se₃ by over half.", "The remaining notes are on the crystal's structure and ground state.", "In a chromate or an alkali metal's vanadate, the gap in r²SCAN can be too wide, as four were by 15 to 23% in our tests."], "values": {"sites": {"Rb1": {"Vzz_1e21_V_per_m2": -3.04, "asymmetry": 0.0, "isotope": "87Rb", "quadrupole_coupling_size_MHz": 9.81, "highest_NQR_line_MHz": 4.9}, "Rb2": {"Vzz_1e21_V_per_m2": 1.7, "asymmetry": 0.0, "isotope": "87Rb", "quadrupole_coupling_size_MHz": 5.49, "highest_NQR_line_MHz": 2.74}, "In": {"Vzz_1e21_V_per_m2": 0.21, "asymmetry": 0.0, "Vzz_axis": "along c", "isotope": "115In", "quadrupole_coupling_size_MHz": 3.87, "highest_NQR_line_MHz": 0.646}, "V": {"Vzz_1e21_V_per_m2": -1.91, "asymmetry": 0.0, "isotope": "51V", "quadrupole_coupling_size_MHz": 2.4, "highest_NQR_line_MHz": 0.515}, "O1": {"Vzz_1e21_V_per_m2": 0.65, "asymmetry": 0.0, "isotope": "17O", "quadrupole_coupling_size_MHz": 0.401, "highest_NQR_line_MHz": 0.12}, "O2": {"Vzz_1e21_V_per_m2": 5.18, "asymmetry": 0.34, "isotope": "17O", "quadrupole_coupling_size_MHz": 3.21, "highest_NQR_line_MHz": 0.941}}}, "structure": {"cell": {"a": 5.881, "c": 7.79}, "sites": [["Rb", "1a", 0, 0, 0], ["Rb", "2d", "1/3", "2/3", 0.2986], ["In", "1b", 0, 0, 0.5], ["V", "2d", "1/3", "2/3", 0.7353], ["O", "2d", "1/3", "2/3", 0.9468], ["O", "6i", 0.1725, 0.8275, 0.6622]], "relaxed_in": "r²SCAN", "starting_structure": "a calculated one, made by putting other elements into a structure from the Materials Project or the Crystallography Open Database and relaxing it with the learned potential PET-OMat"}, "ground_state": {"method": "r²SCAN", "program": "dft", "energy_above_hull_meV_per_atom": 0, "magnetic_order": "none"}, "notes_on_the_results": {"notes": ["By Löwdin's projections, In's p orbital along the axis of Vzz holds 0.42 electrons, and the two across it 0.42 each on average. These counts move charge from anions to cations, so they compare only between sites with like neighbours, and to about 0.03 electron. In our tests an imbalance of under 0.2 electron followed the gradient poorly."]}, "run_times": {"this_property": ["r²SCAN single point with electric field gradients (14 atoms, 240 k-points): 25 s on 4 vCPUs (Intel Xeon).", "r²SCAN single point (14 atoms, 240 k-points): 33 s on 4 vCPUs (Intel Xeon).", "Together these used 3.9 vCPU-minutes."]}}